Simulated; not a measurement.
{"formula": "Nd2AuP2O", "space_group": "C2/m", "property": "surface energy and work function", "of": {"face": "(0 1 0)", "termination": "Nd2AuP2O, with Nd2AuP2O at 2.11 Å beneath it as cut"}, "method": {"name": "r²SCAN on a slab", "program": "our DFT code", "known_error": "In our r²SCAN tests, work functions were 0.2 eV too low on average and up to 0.7 (37 faces of 16 crystals), and five elements' mean surface energies within 21% of measurement; compounds' are untested."}, "notes": ["The surface stress is rough: in our test on one face of a metal, it went from 0.8 to 1.9 N/m with the mesh and the thickness.", "The cut breaks 10.5 Nd–P (2.98 to 3.22 Å), 7.0 Nd–Au (3.27 to 3.32 Å), 3.5 Au–P (2.41 Å) and 3.5 Nd–O (2.37 Å) bonds per nm², for the two new faces together.", "The slab is bare and stoichiometric. A learned potential (PET-OMat) chose its cut and starting positions, from which r²SCAN relaxed it. A reconstruction may have been missed, and no other thickness was tried.", "The values leave out spin–orbit coupling.", "The remaining notes are on the crystal's structure and ground state.", "Nd is calculated as trivalent, with its 4f electrons held in the core, so their moment and levels are left out. Its PAW file is pslibrary's, regenerated with an added f projector that was set by agreement with VASP.", "The ground state's values with spin–orbit coupling are our DFT code's without it, plus the changes that VASP finds in r²SCAN, since our DFT code can't add it with our PAW files that hold 4f electrons in the core."], "caution": "The crystal's structure or ground state is in some doubt; see the notes after the results.", "structure": {"cell": {"a": 15.27, "b": 4.225, "c": 9.926, "beta": 130.83}, "sites": [["Nd", "4i", 0.1326, 0, 0.3132], ["Nd", "4i", 0.1751, 0, 0.7327], ["Au", "4i", 0.4133, 0, 0.1266], ["P", "4i", 0.1456, 0, 0.0261], ["P", "4i", 0.4506, 0, 0.5459], ["O", "4i", 0.2792, 0, 0.631]], "relaxed_in": "r²SCAN", "starting_structure": "a measured one from the Crystallography Open Database", "slab": {"atoms": 60, "thickness_A": 10.6, "surface_cell": {"a": 9.93, "b": 11.55, "gamma": 90.3}}}, "values": {"surface_energy_J_per_m2": 1.17, "work_function_eV": 3.72, "tensile_surface_stress_averaged_over_directions_N_per_m": 0.5, "outer_atoms_move_out_from_slab_middle_A": {"Nd": {"least": -0.27, "greatest": -0.09}, "Au": -0.3, "P": 0.2, "O": -0.06}}, "ground_state": {"method": "r²SCAN", "program": "our DFT code", "energy_above_hull_meV_per_atom": 0, "magnetic_order_without_4f_moments": "none"}, "notes_on_the_results": {"notes": ["The slab has a gap of 0.15 eV, at whose middle the Fermi level is taken.", "The remaining notes are on the crystal's structure and ground state.", "The ground state's bands, in r²SCAN, touch or overlap only slightly, and that functional can close a real gap."]}, "run_times": {"this_property": ["The learned potential PET-OMat, first guess at the structure, which DFT may not use (12 atoms): 11 s on 4 vCPUs (AMD EPYC).", "The learned potential PET-OMat, screening and relaxations of candidate slabs, 3 runs (at most 112 atoms): from 38 s (1 face) to 4.8 min (14 faces) on 16 vCPUs (AMD EPYC), summing to 6.7 min.", "Our DFT code, r²SCAN relaxation in a fixed cell, 4 runs (cell with vacuum): from 42 s (24 atoms, 45 k-points, 7 steps) to 77 s (60 atoms, 16 k-points, 6 steps) on 16 vCPUs, summing to 4.2 min.", "Our DFT code, r²SCAN single point, 7 runs: from 34 s (12 atoms, 819 k-points) to 2.2 min (24 atoms, 91 k-points, cell with vacuum) on 16 vCPUs (AMD EPYC), summing to 8.3 min.", "Our DFT code, r²SCAN single point with band energies (60 atoms, 30 k-points, bands at 14 k-points, cell with vacuum): 1.9 min on 16 vCPUs (AMD EPYC).", "Together these used 5.6 vCPU-hours.", "These runs were for 4 cuts of its faces together."]}}